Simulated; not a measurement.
{"series": "Loss of Me from GaMeₙCl₃₋ₙ as a radical, in the gas", "what_changes": "the number of Me ligands, n", "about": "These values are gathered from the members' own records, and the series may have further members that aren't given here. A pair of members is compared in the methods that have both. The methods disagree on it if two put it in opposite orders, each by more than any stated margin, and it's otherwise too close to tell if one is within that margin. Signs are counted likewise. A percentage is null where the mean size is within the margin. Agreement between methods doesn't show that they're right.", "quantities": [{"quantity": "the reaction's enthalpy at 298 K, in kJ/mol", "methods_and_checks": ["Single points, in Gaussian bases, on PBE0-D3(BJ) structures, with shared vibrational and spin–orbit terms. CCSD(T) is in a triple-zeta basis, with MP2's correction to quadruple zeta. A member may never have been made. The check that follows covers only the members that are marked as within it. On 36 measured main-group bond enthalpies (nearly all to H, halogens or alkyls, and none of them to Ga or In), ωB97M-V is off by a mean of 10 kJ/mol (3.1%), and passes the marks that were set beforehand."], "members": [{"member": "GaMeCl2", "ωB97M-V": 315.6, "PBE0-D3(BJ)": 306.2, "r²SCAN-D4": 291.6, "ωB97M(2)": 321.2, "CCSD(T)": 320.1}, {"member": "GaMe2Cl", "ωB97M-V": 313.7, "PBE0-D3(BJ)": 304.2, "r²SCAN-D4": 288.8, "ωB97M(2)": 319.0, "CCSD(T)": 316.8}, {"member": "GaMe3", "ωB97M-V": 317.3, "PBE0-D3(BJ)": 307.4, "r²SCAN-D4": 292.7, "ωB97M(2)": 321.5, "CCSD(T)": 319.2}], "agreement": {"margin": 4.0, "all methods": {"on_each_member's_sign": {"agree": 3, "disagree": 0}, "on_each_pair's_order": {"agree": 0, "disagree": 0, "too_close_to_tell": 3}}, "PBE0-D3(BJ) against ωB97M-V": {"on_each_member's_sign": {"agree": 3, "disagree": 0}, "on_each_pair's_order": {"agree": 0, "disagree": 0, "too_close_to_tell": 3}, "mean_difference": -9.6, "mean_absolute_difference_as_percent_of_the_mean_size": 3.0, "mean_absolute_difference_in_changes_between_members_as_percent_of_their_mean_size": null}, "r²SCAN-D4 against ωB97M-V": {"on_each_member's_sign": {"agree": 3, "disagree": 0}, "on_each_pair's_order": {"agree": 0, "disagree": 0, "too_close_to_tell": 3}, "mean_difference": -24.5, "mean_absolute_difference_as_percent_of_the_mean_size": 7.8, "mean_absolute_difference_in_changes_between_members_as_percent_of_their_mean_size": null}, "ωB97M(2) against ωB97M-V": {"on_each_member's_sign": {"agree": 3, "disagree": 0}, "on_each_pair's_order": {"agree": 0, "disagree": 0, "too_close_to_tell": 3}, "mean_difference": 5.03, "mean_absolute_difference_as_percent_of_the_mean_size": 1.6, "mean_absolute_difference_in_changes_between_members_as_percent_of_their_mean_size": null}, "CCSD(T) against ωB97M-V": {"on_each_member's_sign": {"agree": 3, "disagree": 0}, "on_each_pair's_order": {"agree": 0, "disagree": 0, "too_close_to_tell": 3}, "mean_difference": 3.17, "mean_absolute_difference_as_percent_of_the_mean_size": 1.0, "mean_absolute_difference_in_changes_between_members_as_percent_of_their_mean_size": null}}}, {"quantity": "the length of the bond that breaks, in Å", "methods_and_checks": ["Relaxed in PBE0-D3(BJ), in the DFT code. On 33 measured gas-phase bond lengths, PBE0-D3(BJ) is off by a mean of 0.009 Å (0.5%), and passes the marks that were set beforehand."], "members": [{"member": "GaMeCl2", "PBE0-D3(BJ)": 1.93}, {"member": "GaMe2Cl", "PBE0-D3(BJ)": 1.942}, {"member": "GaMe3", "PBE0-D3(BJ)": 1.965}]}]}